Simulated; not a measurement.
{"formula": "Mo2O3F", "space_group": "Cmcm", "property": "electric field gradients and quadrupole couplings", "method": {"name": "r²SCAN+U (U = 2.7 eV on Mo)", "program": "our DFT code", "known_error": "In our tests on 74 crystals, none a known magnet or with a U, 83 quadrupole couplings lay typically 10% from the measured ones, but small ones can be far off, and in four salts with nearly degenerate d orbitals Fe's Mössbauer splittings were mostly 1.6 to 3 times too large."}, "notes": ["The gradients are for atoms at rest. Vzz is the tensor's principal value of largest size. A coupling is the size of eQVzz/h, for the isotope's tabulated quadrupole moment Q (Stone, IAEA, INDC(NDS)-0833, 2021). A site's number counts its element's sites in the structure's order.", "The gradients are those of the magnetic state, whose order, uneven filling of the orbitals or slight distortion can give a site a gradient or an asymmetry that the structure's symmetry forbids. Where it makes a site's atoms differ, the largest is given. An NQR line leaves out the hyperfine field of that order, which would split it.", "The remaining notes are on the crystal's structure and ground state.", "In r²SCAN+U, our DFT code puts Mo₂O₃, of which our lists have no measured sample, 0.2 eV per Mo below a mixture of Mo and MoO₂, with the metal at its fitted energy. VASP, whose U acts on other orbitals, puts it 0.1 eV above. So the energy of a reaction in which trivalent Mo changes its valence is unsure by a few tenths of an eV per Mo, which can bear on the energy above the hull.", "r²SCAN+U can choose the wrong magnetic order, or give one to a crystal that really has none."], "caution": "Some of these results are doubtful; see the notes after them.", "structure": {"cell": {"a": 6.575, "b": 6.873, "c": 6.508}, "sites": [["Mo", "4a", 0, 0, 0], ["Mo", "4c", 0, 0.4738, 0.25], ["O", "4c", 0, 0.1799, 0.25], ["O", "8e", 0.3042, 0, 0], ["F", "4c", 0, 0.7988, 0.25]], "relaxed_in": "r²SCAN+U (U = 2.7 eV on Mo)", "starting_structure": "a calculated one from the Alexandria database"}, "values": {"sites": {"Mo1": {"Vzz_1e21_V_per_m2": 18.3, "asymmetry": 0.52, "isotope": "95Mo", "quadrupole_coupling_size_MHz": 9.73, "highest_NQR_line_MHz": 2.79}, "Mo2": {"Vzz_1e21_V_per_m2": 11.1, "asymmetry": 0.68, "isotope": "95Mo", "quadrupole_coupling_size_MHz": 5.91, "highest_NQR_line_MHz": 1.65}, "O1": {"Vzz_1e21_V_per_m2": -4.08, "asymmetry": 0.53, "Vzz_axis": "along a", "isotope": "17O", "quadrupole_coupling_size_MHz": 2.53, "highest_NQR_line_MHz": 0.722}, "O2": {"Vzz_1e21_V_per_m2": -1.74, "asymmetry": 0.21, "Vzz_axis": "at 90° to its shortest bond (to Mo)", "isotope": "17O", "quadrupole_coupling_size_MHz": 1.08, "highest_NQR_line_MHz": 0.32}, "F": {"Vzz_1e21_V_per_m2": -9.84, "asymmetry": 0.17}}}, "ground_state": {"method": "r²SCAN+U", "program": "our DFT code", "energy_above_hull_meV_per_atom": 42, "magnetic_order": "ferromagnetic"}, "notes_on_the_results": {"notes": ["By Löwdin's projections, O1's p orbital along the axis of Vzz holds 1.73 electrons, and the two across it 1.63 each on average; O2's p orbital along the axis of Vzz holds 1.71 electrons, and the two across it 1.65 each on average. These counts move charge from anions to cations, so they compare only between sites with like neighbours, and to about 0.03 electron. In our tests an imbalance of under 0.2 electron followed the gradient poorly.", "At Mo1, Mo2 and F, a coarser mesh of k-points may change the gradient by up to a quarter, or by 0.04 × 10²¹ V/m² where it is small.", "The remaining notes are on the crystal's structure and ground state.", "The electrons with a U may settle in several states, and this is the lowest that a search found in this cell.", "A U works against bonds between atoms of Mo or W, and favours moments in their place. In this crystal, atoms of Mo or W have moments, and their polyhedra share edges or faces. Not all such neighbours really bond. But if these do, their moments, their couplings and the gap may be false, and a form with shorter bonds may be more stable. An oxide may also seem much more stable than it is: of 36 with such moments, the U lowered the energy above the hull in 28, and by over 100 meV per atom in 11.", "The crystal comes out as a metal with its U, which suits insulators: a U favours moments, and an order of charges or orbitals that would open a gap can be missed."]}, "run_times": {"this_property": ["Our DFT code, r²SCAN+U single point with electric field gradients, 2 runs (12 atoms, spin-polarised): 28 s (640 k-points) and 49 s (1,372 k-points) on 16 vCPUs (AMD EPYC).", "Our DFT code, r²SCAN+U single point (12 atoms, 640 k-points, spin-polarised): 32 s on 16 vCPUs (AMD EPYC).", "Together these used 29 vCPU-minutes."]}}